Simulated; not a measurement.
{"formula": "Ba4InIr3O12", "space_group": "C2/m", "property": "band gap", "method": {"name": "HSE06, without phonons or spin–orbit coupling", "program": "The DFT code (and the DFT code for the ground state's spin–orbit coupling)", "known_error": "In our one test on a magnet of a 4d or 5d metal HSE06's gap was about 2 eV wider than the measured one, and in 44 magnetic insulators of 3d metals it missed by 0.7 eV on average."}, "notes": ["Whether the gap is direct is judged in the zone of the magnetic cell, which is twice as large as the crystal's primitive cell and folds its bands.", "HSE06 with spin–orbit coupling isn't set up here for magnets.", "Spin–orbit coupling, which is left out, may change this gap.", "An atomic sphere holds only a third to three quarters of a 4d or 5d ion's spin.", "The remaining notes are on the crystal's structure and ground state.", "The ground state's two gaps alone don't show whether spin–orbit coupling has inverted the bands.", "Without a U, r²SCAN can turn an insulating oxide or halide with moments into a metal.", "The magnetic orders were compared without spin–orbit coupling, which is strong on Ir, and can change which is lowest.", "r²SCAN can give a metal moments that are too large, or that the real one lacks, and can choose the wrong order."], "caution": "Some of these results are doubtful; see the notes after them.", "structure": {"cell": {"a": 10.159, "b": 5.792, "c": 10.41, "beta": 111.26}, "sites": [["Ba", "4i", 0.1295, 0, 0.3806], ["Ba", "4i", 0.2833, 0, 0.8658], ["In", "2a", 0, 0, 0], ["Ir", "2d", 0, 0.5, 0.5], ["Ir", "4i", 0.4223, 0, 0.2395], ["O", "4i", 0.2251, 0, 0.1041], ["O", "4i", 0.3765, 0, 0.6153], ["O", "8j", 0.0212, 0.2584, 0.8623], ["O", "8j", 0.1231, 0.2695, 0.6369]], "relaxed_in": "r²SCAN", "starting_structure": "a guess, made by putting other elements into another crystal's structure, and relaxing or resizing it with learned potentials"}, "values": {"band_gap_eV": 0.92, "gap_type": "direct", "least_direct_gap_eV": 0.92, "band_gap_with_spin_orbit_eV": null, "sizes_of_the_largest_moments_within_atomic_spheres_μB": {"Ir": 0.65, "O": 0.12}}, "ground_state": {"method": "r²SCAN", "program": "The DFT code, and the DFT code for spin–orbit coupling, in r²SCAN's locally collinear form", "energy_above_hull_meV_per_atom": 0, "band_gap_eV": 0.0, "band_gap_with_spin_orbit_eV": 0.16, "magnetic_order": "antiferromagnetic"}, "notes_on_the_results": {"notes": ["HSE06 can hold up moments and open a false gap in a compound of a 4d or 5d metal that is really a metal, as many ruthenates and molybdates are.", "The structure was relaxed as a metal's, since r²SCAN leaves it no gap.", "The remaining notes are on the crystal's structure and ground state.", "The ground state's Fermi level lies about 0.4 eV below a gap of about 0.3 eV, with 4 holes between them for every 40 atoms.", "The run with the coupling has a gap of 0.16 eV, and the ground state has none without it, where one under 0.05 eV counts as none. The spins' common axis was held where it started, and another may be lower in energy.", "With spin–orbit coupling, Ir's spin density can point many ways within each atom, and r²SCAN has no unique form for that. The run with it takes the locally collinear form, which follows the spin's direction at each point. The gap and Ir's spin can depend strongly on that choice, and on the code. The projected form, which is the DFT code's default and takes only the spin along one axis, tends to give narrower gaps, and the multicollinear form wider ones. None is known to be the most accurate."]}, "run_times": {"this_property": ["HSE06 single point with band energies, 2 runs (40 atoms, 30 k-points, spin-polarised): 2.8 min (bands at 4 k-points) and 2.8 min (bands at 10 k-points) on 32 vCPUs (AMD EPYC).", "PBEsol+U single point, 2 runs (40 atoms, 9 k-points, spin-polarised): 44 to 89 s each on 4 vCPUs (AMD EPYC).", "PBEsol+U single point (40 atoms, 9 k-points, spin-polarised): 2.1 min on 16 vCPUs (AMD EPYC).", "PBEsol+U search for the lowest filling of the orbitals (40 atoms, 9 k-points, spin-polarised, light settings): 12 min on 4 vCPUs (AMD EPYC).", "PBEsol+U single point, 2 runs (40 atoms, 9 k-points, spin-polarised): 47 to 59 s each on 4 vCPUs (AMD EPYC).", "HSE06 single point with band energies (40 atoms, 30 k-points, bands at 10 k-points, spin-polarised): 37 min on 32 vCPUs (AMD EPYC).", "Together these used 24 vCPU-hours."]}}